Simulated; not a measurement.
{"formula": "Ag3Au8In", "space_group": "P2/m", "property": "electric field gradients and quadrupole couplings", "method": {"name": "r²SCAN", "program": "dft", "known_error": "These runs use's own PAW data, which differ from the ground state's."}, "notes": ["The gradients are for atoms at rest. Vzz is the tensor's principal value of largest size. A coupling is the size of eQVzz/h, for the isotope's tabulated quadrupole moment Q (Stone, IAEA, INDC(NDS)-0833, 2021). A site's number counts its element's sites in the structure's order.", "Spin–orbit coupling is left out, which can move the gradients at and beside Au and In. In our tests it moved some heavy elements' by next to nothing, and Bi's in Bi₂Se₃ by over half."], "caution": "Some of these results are doubtful; see the notes after them.", "structure": {"cell": {"a": 5.081, "b": 5.874, "c": 7.133, "beta": 90.28}, "sites": [["Ag", "1a", 0, 0, 0], ["Ag", "2m", 0.3351, 0, 0.3327], ["Au", "2j", 0.5, 0.2474, 0], ["Au", "2n", 0.3323, 0.5, 0.3353], ["Au", "4o", 0.1662, 0.2467, 0.6662], ["In", "1b", 0, 0.5, 0]], "relaxed_in": "r²SCAN", "starting_structure": "a calculated one from the Alexandria database"}, "values": {"sites": {"Ag1": {"Vzz_1e21_V_per_m2": -3.96, "asymmetry": 0.62}, "Ag2": {"Vzz_1e21_V_per_m2": 2.07, "asymmetry": 0.72}, "Au1": {"Vzz_1e21_V_per_m2": 6.51, "asymmetry": 0.43, "Vzz_axis": "at 62° to its shortest bond (to Ag)", "isotope": "197Au", "quadrupole_coupling_size_MHz": 86.1, "highest_NQR_line_MHz": 44.3}, "Au2": {"Vzz_1e21_V_per_m2": -3.38, "asymmetry": 0.31, "Vzz_axis": "at 90° to its shortest bond (to Au)", "isotope": "197Au", "quadrupole_coupling_size_MHz": 44.6, "highest_NQR_line_MHz": 22.7}, "Au3": {"Vzz_1e21_V_per_m2": 5.42, "asymmetry": 0.4, "Vzz_axis": "at 65° to its shortest bond (to Au)", "isotope": "197Au", "quadrupole_coupling_size_MHz": 71.6, "highest_NQR_line_MHz": 36.8}, "In": {"Vzz_1e21_V_per_m2": null}}}, "ground_state": {"method": "r²SCAN", "program": "dft", "energy_above_hull_meV_per_atom": 13, "magnetic_order": "none"}, "notes_on_the_results": {"notes": ["In 10²¹ V/m², Vzz comes out as −1.13 (asymmetry 0.34) at In. That isn't given as a value, since it changes much with the k-points.", "At Au1, a coarser mesh of k-points changes the gradient by 6%.", "At Au3, a coarser mesh of k-points changes the gradient by 6%.", "By Löwdin's projections in the DFT code, Au1's d orbitals hold 9.76 electrons, and dxy + dx²−y² − (dxz + dyz)/2 − dz² is +0.02, with z along the axis of Vzz; Au2's d orbitals hold 9.77 electrons, and dxy + dx²−y² − (dxz + dyz)/2 − dz² is −0.01, with z along the axis of Vzz; Au3's d orbitals hold 9.77 electrons, and dxy + dx²−y² − (dxz + dyz)/2 − dz² is +0.01, with z along the axis of Vzz. These counts move charge from anions to cations, so they compare only between sites with like neighbours, and to about 0.03 electron. A positive imbalance makes Vzz more positive, but uneven p orbitals, which aren't counted, often outweigh it.", "The gradient at Au1, Au2 and Au3 is less sure than the known error says. Those of linear gold(I) were 11 to 38% too small, and those of square-planar gold(III) up to 1.9 mm/s off, most of all where the measured one is near zero.", "At Ag1 and Ag2, a coarser mesh of k-points may change the gradient by up to a quarter, or by 0.04 × 10²¹ V/m² where it is small."]}, "run_times": {"this_property": ["r²SCAN single point with electric field gradients (12 atoms, 864 k-points): 32 s on 16 vCPUs (Intel Xeon).", "r²SCAN single point with electric field gradients on a coarser k-mesh as a check (12 atoms, 420 k-points): 1.8 min on 4 vCPUs (Intel Xeon).", "r²SCAN single point (12 atoms, 420 k-points): 35 s on 16 vCPUs (AMD EPYC).", "Together these used 25 vCPU-minutes."]}}